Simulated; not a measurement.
{"formula": "La3FeSi3", "space_group": "C2/m", "property": "magnetic ground state among collinear orders", "method": {"name": "r²SCAN", "program": "dft", "known_error": "On metals of V to Ni other than oxides and halides in our tests, it told rightly whether a magnet has a net moment or is an antiferromagnet in 82 of 96, made strong magnets' net moments 14% too large on average, and gave moments to 13 of 22 that have no magnetic order. Its competing phases and elements may have used any of our builds. Put on one zero, their energies agreed within 0.13 meV per atom in nine of ten, but about one magnetic run in fifty ended in another state."}, "notes": ["The moments are spins alone, and a site's is that within a sphere whose radius is about 0.4 of its atom's shortest bond.", "A label such as La1 counts that element's sites, in the structure's order.", "r²SCAN puts the magnetic metals Cr, Fe and Co too low in energy beside many of their compounds, so one that has been made can seem unstable, most of all where that element is among its competing phases.", "Plain r²SCAN's moments in the antiferromagnetic metals that we tested were about right where the measured ones are large, but 1 to 2 μB too high where those are about 2 μB or less. Plain r²SCAN also gives moments, small or large, to many metals that have no magnetic order."], "caution": "Some of these results are doubtful; see the notes after them.", "structure": {"cell": {"a": 11.515, "b": 4.362, "c": 14.2, "beta": 111.18}, "sites": [["La", "4i", 0.0251, 0, 0.3832], ["La", "4i", 0.1075, 0, 0.9206], ["La", "4i", 0.248, 0, 0.2262], ["Fe", "4i", 0.2637, 0, 0.5935], ["Si", "4i", 0.3342, 0, 0.4521], ["Si", "4i", 0.4036, 0, 0.9247], ["Si", "4i", 0.4437, 0, 0.762]], "relaxed_in": "r²SCAN", "starting_structure": "a guess, made by putting other elements into another crystal's structure, and relaxing or resizing it with learned potentials"}, "values": {"magnetic_order": "antiferromagnetic", "kind_of_order_is_decided_in_this_method": true, "net_moment_μB_per_formula_unit": 0.0, "site_moments_μB": {"La1": [0.06, -0.06], "La2": [0.09, -0.09], "La3": [0.04, -0.04], "Fe": [2.61, -2.61]}, "list_of_orders": [{"order": "spins opposed in half of the Fe–Fe pairs at 3.50 Å, all at 5.67 Å, all at 6.96 Å and all at 10.72 Å", "energy_meV_per_magnetic_atom": -72}, {"order": "the ground state's order (spins opposed in half of the Fe–Fe pairs at 3.50 Å, none at 5.67 Å, all at 6.96 Å and all at 10.72 Å)", "energy_meV_per_magnetic_atom": -71}, {"order": "spins opposed in half of the Fe–Fe pairs at 3.50 Å, all at 5.67 Å, none at 6.96 Å and all at 10.72 Å", "energy_meV_per_magnetic_atom": -64}, {"order": "spins opposed in half of the Fe–Fe pairs at 3.50 Å, all at 5.67 Å, none at 6.96 Å and none at 10.72 Å", "energy_meV_per_magnetic_atom": -61}, {"order": "spins opposed in all of the Fe–Fe pairs at 3.50 Å, all at 5.67 Å, all at 6.96 Å and all at 10.72 Å", "energy_meV_per_magnetic_atom": -35}, {"order": "parallel spins", "energy_meV_per_magnetic_atom": 0}]}, "ground_state": {"method": "r²SCAN", "program": "dft", "energy_above_hull_meV_per_atom": 54}, "notes_on_the_results": {"notes": ["By their coarse meshes of k-points, the list's energies can be several meV off.", "Spins are opposed in half of the Fe–Fe pairs at 3.36 Å and in all at 4.36 Å. The spins form (110) layers 1.9 to 2.1 Å apart, two up and two down.", "This is the lowest state found from 14 collinear starts. The list's distances and energies, per Fe, are from rougher runs with fewer k-points, on the structure relaxed from parallel spins. With the two compared states relaxed and with the full k-points, this state lies 101 meV per Fe below parallel spins. The order that is lowest in the list has no final run to set against this one, so the pattern of the opposed spins is in doubt. The list leaves out further states, from −61 up.", "By our own fit to the orders' energies, the couplings compete. So a non-collinear order, which this search leaves out, is likely to be lower.", "In its magnetic order, a distortion strains the crystal by up to 0.3% and shifts atoms by up to 0.05 Å, which is averaged out in the structure that is given."]}}